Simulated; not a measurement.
{"series": "Binding of C₂H₄NO₂⁻, to give Cu(I) with n × glycinate, at a net charge of +1 − n", "what_changes": "the number of ligands, n", "about": "These values are gathered from the members' own records, and the series may have further members that aren't given here. A pair of members is compared in the methods that have both. The methods disagree on it if two put it in opposite orders, each by more than any stated margin, and it's otherwise too close to tell if one is within that margin. Signs are counted likewise. A percentage is null where the mean size is within the margin. Agreement between methods doesn't show that they're right.", "quantities": [{"quantity": "log₁₀ K of binding, with 12 outer waters", "methods_and_checks": ["Single points in def2-TZVPD and SMD water, with any CCSD(T) in a local approximation (DLPNO) and near its basis limit, on B3LYP-D4's structures and vibrations of the lowest forms that a learned potential proposed, at 25 °C. Any CCSD(T) has ωB97M-V's outer waters. All methods share their arrangements, which scatter by about 6 kJ/mol a solute, so small differences between members may be chance. Against 553 binding constants that were measured, or follow from measured constants, ωB97M-V's values with 12 outer waters were 2.5 powers of ten off on average (50% of their mean size), with a mean error of +1.8. The other methods' average misses were: PBE0-D3(BJ) 3.3, r²SCAN-D4 2.9, CCSD(T) 2.5 (on 131). Between like-charged cases that differ only in the ion or the ligand, the 2741 changes were off by 67% of their measured mean size, and 92% of the 1754 of a power of ten or more had the right sign. Within one oxidation state, the 2708 changes were off by 67% of their measured mean size, and 92% of the 1736 of a power of ten or more had the right sign. The check of ωB97M-V, whose marks were 2 powers of ten, 50% and 85%, was missed."], "members": [{"member": "n = 1", "note": "[Cu(H₂O)₄]⁺ + C₂H₄NO₂⁻ ⇌ [Cu(C₂H₄NO₂)(H₂O)] + 3 H₂O.", "ωB97M-V": 5.6, "PBE0-D3(BJ)": 7.4, "r²SCAN-D4": 7.0, "CCSD(T)": 8.9}, {"member": "n = 2", "note": "[Cu(C₂H₄NO₂)(H₂O)] + C₂H₄NO₂⁻ ⇌ [Cu(C₂H₄NO₂)₂]⁻ + H₂O.", "ωB97M-V": 5.1, "PBE0-D3(BJ)": 3.9, "r²SCAN-D4": 4.1, "CCSD(T)": 6.0}], "agreement": {"margin": 0.5, "all methods": {"on_each_member's_sign": {"agree": 2, "disagree": 0}, "on_each_pair's_order": {"agree": 0, "disagree": 0, "too_close_to_tell": 1}}, "PBE0-D3(BJ) against ωB97M-V": {"on_each_member's_sign": {"agree": 2, "disagree": 0}, "on_each_pair's_order": {"agree": 0, "disagree": 0, "too_close_to_tell": 1}, "mean_difference": 0.3, "mean_absolute_difference_as_percent_of_the_mean_size": 28.0, "mean_absolute_difference_in_changes_between_members_as_percent_of_their_mean_size": null}, "r²SCAN-D4 against ωB97M-V": {"on_each_member's_sign": {"agree": 2, "disagree": 0}, "on_each_pair's_order": {"agree": 0, "disagree": 0, "too_close_to_tell": 1}, "mean_difference": 0.2, "mean_absolute_difference_as_percent_of_the_mean_size": 22.4, "mean_absolute_difference_in_changes_between_members_as_percent_of_their_mean_size": null}, "CCSD(T) against ωB97M-V": {"on_each_member's_sign": {"agree": 2, "disagree": 0}, "on_each_pair's_order": {"agree": 0, "disagree": 0, "too_close_to_tell": 1}, "mean_difference": 2.1, "mean_absolute_difference_as_percent_of_the_mean_size": 39.3, "mean_absolute_difference_in_changes_between_members_as_percent_of_their_mean_size": null}}}, {"quantity": "log₁₀ K of binding, with no outer waters", "methods_and_checks": ["Single points in def2-TZVPD and SMD water, with any CCSD(T) in a local approximation (DLPNO) and near its basis limit, on B3LYP-D4's structures and vibrations of the lowest forms that a learned potential proposed, at 25 °C. Each species' form was chosen by ωB97M-V, allowing for outer waters, and so needn't be its lowest without them, or in another method. Against 553 binding constants that were measured, or follow from measured constants, ωB97M-V's values with no outer waters were 9.3 powers of ten off on average (185% of their mean size), with a mean error of +9.3. The other methods' average misses were: PBE0-D3(BJ) 10.0, r²SCAN-D4 10.1, LC-ωPBE-D3(BJ) 10.4, CCSD(T) 9.1 (on 188). Between like-charged cases that differ only in the ion or the ligand, the 2741 changes were off by 121% of their measured mean size, and 93% of the 1754 of a power of ten or more had the right sign. Within one oxidation state, the 2708 changes were off by 120% of their measured mean size, and 93% of the 1736 of a power of ten or more had the right sign. The check of ωB97M-V, whose marks were 2 powers of ten, 50% and 85%, was missed."], "members": [{"member": "n = 1", "note": "[Cu(H₂O)₄]⁺ + C₂H₄NO₂⁻ ⇌ [Cu(C₂H₄NO₂)(H₂O)] + 3 H₂O.", "ωB97M-V": 11.5, "PBE0-D3(BJ)": 12.5, "r²SCAN-D4": 13.1, "LC-ωPBE-D3(BJ)": 13.6, "CCSD(T)": 14.8}, {"member": "n = 2", "note": "[Cu(C₂H₄NO₂)(H₂O)] + C₂H₄NO₂⁻ ⇌ [Cu(C₂H₄NO₂)₂]⁻ + H₂O.", "ωB97M-V": 6.4, "PBE0-D3(BJ)": 7.0, "r²SCAN-D4": 7.8, "LC-ωPBE-D3(BJ)": 7.5, "CCSD(T)": 7.4}], "agreement": {"margin": 0.5, "all methods": {"on_each_member's_sign": {"agree": 2, "disagree": 0}, "on_each_pair's_order": {"agree": 1, "disagree": 0}}, "PBE0-D3(BJ) against ωB97M-V": {"on_each_member's_sign": {"agree": 2, "disagree": 0}, "on_each_pair's_order": {"agree": 1, "disagree": 0}, "mean_difference": 0.8, "mean_absolute_difference_as_percent_of_the_mean_size": 8.9, "mean_absolute_difference_in_changes_between_members_as_percent_of_their_mean_size": 7.8}, "r²SCAN-D4 against ωB97M-V": {"on_each_member's_sign": {"agree": 2, "disagree": 0}, "on_each_pair's_order": {"agree": 1, "disagree": 0}, "mean_difference": 1.5, "mean_absolute_difference_as_percent_of_the_mean_size": 16.8, "mean_absolute_difference_in_changes_between_members_as_percent_of_their_mean_size": 3.9}, "LC-ωPBE-D3(BJ) against ωB97M-V": {"on_each_member's_sign": {"agree": 2, "disagree": 0}, "on_each_pair's_order": {"agree": 1, "disagree": 0}, "mean_difference": 1.6, "mean_absolute_difference_as_percent_of_the_mean_size": 17.9, "mean_absolute_difference_in_changes_between_members_as_percent_of_their_mean_size": 19.6}, "CCSD(T) against ωB97M-V": {"on_each_member's_sign": {"agree": 2, "disagree": 0}, "on_each_pair's_order": {"agree": 1, "disagree": 0}, "mean_difference": 2.15, "mean_absolute_difference_as_percent_of_the_mean_size": 24.0, "mean_absolute_difference_in_changes_between_members_as_percent_of_their_mean_size": 45.1}}}, {"quantity": "the product's shortest bond from the centre to that ligand, in Å", "methods_and_checks": ["B3LYP-D4 in C-PCM water, with no outer waters. Each species' form was chosen by ωB97M-V, allowing for outer waters, and so needn't be its lowest without them, or in another method."], "members": [{"member": "n = 1", "note": "In [Cu(C₂H₄NO₂)(H₂O)].", "B3LYP-D4": 1.974}, {"member": "n = 2", "note": "In [Cu(C₂H₄NO₂)₂]⁻.", "B3LYP-D4": 1.951}]}]}